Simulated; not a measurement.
{"formula": "HfSi", "space_group": "Pnma", "property": "core-level shift in X-ray photoemission", "of": {"line": "Si 2p", "reference": "silicon, in space group 227"}, "method": {"name": "r²SCAN without spin–orbit coupling, with a core electron lifted to the Fermi level on one atom in a supercell of 32 atoms, and the valence electrons relaxed (ΔSCF). Our own script subtracts the reference crystal's result", "program": "VASP 6.6.1, with our DFT code and pydefect 0.10.1 for a charged supercell's images", "known_error": "In our tests on 43 lines of metals it missed the measured shifts by 0.3 eV on average, and Pd's and Pt's in intermetallics were about 0.6 too high."}, "notes": ["The reference is counted from its valence band's top, so the shift is higher than it would be from its Fermi level, by up to its gap. The reference's hole is corrected for its periodic images, and that is subtracted with it.", "A positive shift is a higher binding energy than the reference's. The initial-state part is from the level's depth in the ground state, and the screening part is positive where the hole is screened less well than in the reference. Satellites, vibrations and surfaces are left out.", "The level's depth is from the crystal's own cell, and the screening part from two runs of the supercell with the same settings, with the hole and without. There the hole's atom is a species of its own, and the others may have softer PAW files.", "The reference was calculated at its measured structure."], "caution": "The crystal's structure or ground state is in some doubt; see the notes after the results.", "structure": {"cell": {"a": 6.868, "b": 3.772, "c": 5.226}, "sites": [["Hf", "4c", 0.1755, 0.25, 0.1257], ["Si", "4c", 0.043, 0.25, 0.6392]], "relaxed_in": "r²SCAN", "starting_structure": "a measured one from the Crystallography Open Database"}, "values": {"binding_energy_from_the_fermi_level_eV": 98.96, "binding_energy_shift_eV": 0.17, "initial_state_part_eV": 0.35, "screening_part_eV": -0.19, "counted_from": "the Fermi level", "reference_counted_from": "the valence band's top"}, "ground_state": {"method": "r²SCAN", "program": "our DFT code", "energy_above_hull_meV_per_atom": 0, "magnetic_order": "none"}, "notes_on_the_results": {"notes": ["The remaining notes are on the crystal's structure and ground state.", "Learned potentials relaxed some other structures of this formula and put them higher, and DFT didn't calculate them, so one may still be lower."]}, "run_times": {"this_property": ["Our DFT code, r²SCAN DFPT permittivity and Born charges with their ground state (2 atoms, 9×9×9 k-mesh, 9×9×9 k-mesh for the density and further k-points of its own for the field's response): 3 s on 4 vCPUs (AMD EPYC).", "pydefect, image-charge correction: 2 s on 4 vCPUs (AMD EPYC).", "Its runs, timed or not, include those on its reference."]}}